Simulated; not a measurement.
{"property": "XPS core-level shifts at a defect", "host": "zinc-blende GaP", "formula": "GaP", "space_group": "F-43m", "defect": "Cd on a site of Ga next to N on a site of P", "symbol": "Cd_Ga–N_P(-1)", "charge": -1, "series": ["Core-level shifts of Cd in zinc-blende GaP", "Core-level shifts of N in zinc-blende GaP", "Core-level shifts of the host's atoms around a guest on a site of Ga next to N on a site of P in zinc-blende GaP"], "method": "Every value is calculated by DFT, and not measured, in the plane-wave PAW program VASP 6.6.1. The cell has 216 sites, on a lattice from r²SCAN in our DFT code, with one mean-value k-point, a cutoff of 410 eV, a finer grid for the density than usual and the PAW files Cd, Ga_GW, N and P_GW. The Ga that gets a hole has Ga_d_GW instead, whose d shell is in the valence, both with the hole and without, but not in the relaxation or the table of atoms. The start is the lowest state of this charge in an earlier search of many sites, shapes and spins, in r²SCAN and HSE06. Its relaxation is in the meta-GGA r²SCAN, as a closed shell. That state's bonds, charges and core levels are used to choose at most three atoms, within 5.5 Å of the defect. On that structure, r²SCAN, the screened hybrid HSE06 and the GGA PBEsol give each one's binding energy as the difference of two total energies (ΔSCF), without and with a whole core hole. Its electron leaves the cell, the valence electrons relax, and the atoms and the other core electrons are held. The hole has no spin, and there is no spin–orbit coupling. Such an energy holds a constant of the PAW file, so only its shift is given, from a reference in the same supercell. Our own code aligns each cell with the perfect one by its far atoms' core levels, and takes out the potential of a charged defect's images, as Kumagai and Oba's point charges (Phys. Rev. B 89, 195205) in the crystal's calculated static permittivity. Bader charges are from critic2, with the smooth valence density summed in the whole density's basins, so they can differ from all-electron ones. The warm-ups start from neutral atoms' density, which in a charged cell draws a harmless warning from VASP's mixer (BRMIX).", "definitions": "A positive shift is to a higher binding energy. It's that between two peaks of one sample, with one Fermi level, in the limit of few defects. A defect that moves the Fermi level also moves all the peaks together, which isn't counted. A charged defect's own potential is counted, with no screening by free carriers or by a nearby defect of the other sign. The initial-state part is from the Kohn–Sham core level in the ground state, and the screening part is the rest, which is negative where the electrons screen the hole better than at the reference. The final state is the one that an SCF with a closed shell reached, and there are no satellites, widths or intensities. Few atoms lie beside a dilute defect, so a shift doesn't show that its peak could be seen. A small v is a vacancy.", "lab_check": "This method missed its lab check, whose mark was a mean miss of 25%. On 36 shifts of a host's atom with one or two known bonds changed, r²SCAN's mean miss was 0.63 eV, or 56% of the measured shifts' mean size (59% in HSE06 and 52% in PBEsol). Of the 34 that were measured at 0.3 eV or more, it gave 33 the right sign and 1 almost no shift, but it gave the smaller shift of Si–H in silicon the wrong sign. All are lines of O, C, Si, Ge or As, so no metal's line was checked, and none was measured at a lone defect in a bulk crystal. They are of the same bond at a surface, at an interface or in a film, where its strain, screening and charge differ. Our shift was too large in 13 of the 14 where our defect was charged (mostly O–H), and too small in 15 of the 22 where it was neutral. On 6 shifts between two forms of a guest, mostly in heavily doped or implanted samples, r²SCAN's mean miss was 2.55 eV (89%), with every sign right. Most of that miss is from two shifts in SiO₂ between forms of opposite charge, which it made about 2.5 times too large.", "known_error": "In our tests in r²SCAN, a cell about twice as large moved 35 shifts at 16 charged defects by a mean 0.02 eV (1.5% of their mean size) and at most 0.08, and 12 shifts at 6 neutral ones by a mean 0.04 eV (6%) and at most 0.15, at a deep defect in silicon. A cutoff of 600 eV with harder PAW files for the light elements moved 20 shifts by a mean 0.01 eV (0.7%). Like atoms' core levels in the perfect cells differ by up to 0.04 eV, and mostly by under 0.01, so a shift of under 0.1 eV means little. Searching 61 defects again, with three times the random moves, found a lower state at 7 of their 183 stable charges (4%).", "notes": ["With one k-point, atoms that should be alike beside a deep defect in silicon can differ in their places and shifts, and the most shifted of them is the one given. This host has shown the same error."], "lines": [{"line": "Cd 3d", "atom": "Cd1", "which": "the defect's own Cd", "neighbours_in_r²SCAN": "1 N at 2.31 Å and 3 P at 2.53 Å", "Bader_charge_in_r²SCAN_e": 0.71, "against": "the line of Cd_Ga(-1) in the same crystal", "shift_eV": {"r²SCAN": 0.17, "HSE06": 0.18, "PBEsol": 0.13}, "agreement_between_methods": "The three methods agree on the sign. They span 0.05 eV, or 31% of their mean size.", "parts_in_r²SCAN_eV": {"initial_state": -0.01, "screening": 0.18}, "alignment_and_images_included_in_r²SCAN_eV": -0.03, "reference_sites_in_r²SCAN": [{"neighbours": "4 P at 2.49 Å", "Bader_charge_e": 0.57}]}, {"line": "N 1s", "atom": "N2", "which": "the defect's own N", "neighbours_in_r²SCAN": "3 Ga at 1.99 Å and 1 Cd at 2.31 Å", "Bader_charge_in_r²SCAN_e": -1.37, "against": "the line of N_P(0) in the same crystal", "shift_eV": {"r²SCAN": -0.81, "HSE06": -0.84, "PBEsol": -0.74}, "agreement_between_methods": "The three methods agree on the sign. They span 0.10 eV, or 13% of their mean size.", "parts_in_r²SCAN_eV": {"initial_state": -0.87, "screening": 0.06}, "alignment_and_images_included_in_r²SCAN_eV": -0.21, "reference_sites_in_r²SCAN": [{"neighbours": "4 Ga at 2.05 to 2.06 Å", "Bader_charge_e": -1.36}]}, {"line": "Ga 2p", "atom": "Ga3", "which": "the Ga whose bonds the defect changes most, or one of several such, which is on or near a site of its own, 2.0 Å from the nearest part of the defect", "neighbours_in_r²SCAN": "1 N at 1.99 Å and 3 P at 2.39 to 2.42 Å", "Bader_charge_in_r²SCAN_e": 0.99, "against": "the line of Ga in the perfect crystal", "shift_eV": {"r²SCAN": -0.15, "HSE06": -0.14, "PBEsol": -0.16}, "agreement_between_methods": "The three methods agree on the sign. They span 0.02 eV, or 13% of their mean size.", "parts_in_r²SCAN_eV": {"initial_state": -0.3, "screening": 0.15}, "alignment_and_images_included_in_r²SCAN_eV": -0.25, "reference_sites_in_r²SCAN": [{"neighbours": "4 P at 2.36 Å", "Bader_charge_e": 0.8}]}], "structure_in_r²SCAN": {"shape": "One Cd lies 0.31 Å from a 4-fold site of Ga, with 1 N at 2.31 Å and 3 P at 2.53 Å. One N lies on a 4-fold site of P, with 3 Ga at 1.99 Å and 1 Cd at 2.31 Å. Those two atoms are 2.31 Å apart.", "largest_force_eV_per_Å": 0.01, "triplet_above_the_closed_shell_at_this_structure_and_k_point_eV": 2.11, "references": {"Cd_Ga(-1)": "One Cd lies on a 4-fold site of Ga, with 4 P at 2.49 Å.", "N_P(0)": "One N lies on a 4-fold site of P, with 4 Ga at 2.05 to 2.06 Å."}, "primitive_cell_Å": ["2.7260 -2.7260 0.0000", "-2.7260 0.0000 -2.7260", "2.7260 2.7260 0.0000"], "supercell_matrix": [[-3, -6, -3], [-3, 0, 3], [-3, 0, -3]], "nearest_image_Å": 16.4}, "run_times": ["r²SCAN relaxation in VASP, with core levels and a triplet's single point, 3 runs (216 atoms): 1,177 to 1,412 s each on 16 vCPUs (AMD EPYC).", "r²SCAN relaxation of the perfect cell in VASP, with core levels (216 atoms): 505 s on 16 vCPUs (AMD EPYC).", "r²SCAN single point in VASP, and its Bader charges in critic2, 4 runs (216 atoms): 687 to 1,510 s each on 16 vCPUs (AMD EPYC).", "r²SCAN single points without a core hole and with each, in VASP, from a semilocal warm-up, 6 runs (216 atoms): 903 to 4,023 s each on 16 vCPUs (AMD EPYC, Intel Xeon).", "HSE06 single point without a core hole, in VASP, from a semilocal warm-up, 6 runs (216 atoms): 1,585 to 2,144 s each on 16 vCPUs (AMD EPYC).", "HSE06 single point with a core hole, in VASP, from a semilocal warm-up, 7 runs (216 atoms): 1,322 to 2,580 s each on 16 vCPUs (AMD EPYC, Intel Xeon).", "PBEsol single points without a core hole and with each, in VASP, from a semilocal warm-up, 6 runs (216 atoms): 366 to 791 s each on 16 vCPUs (AMD EPYC, Intel Xeon).", "PBEsol single point without a core hole, in VASP, from a semilocal warm-up (216 atoms): 176 s on 16 vCPUs (Intel Xeon)."]}